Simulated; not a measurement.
{"subject": "A step of wet etching: the Si–O bond of Si(CH₃)₃–OSi(OH)₃, attacked in water by H₂O₂, keeping its O–O bond, with 3 further water molecules", "context": "The cluster is a free molecule that stands for one site of a silylated oxide or low-k film, with no lattice to hold it. The etchant is met in peroxide baths. Clusters and etchants are crossed systematically, so this needn't be a workable etch, and one step's rate isn't a film's etch rate.", "cluster_smiles": "C[Si:1](C)(C)[O:2][Si](O)(O)O", "etchant_smiles": "[OH:3]O", "numbered_atoms": "1 is the centre, 2 leaves it, and 3 or an atom like it attacks. Protons on N, O, S and halogens are free to move, so the names are of the starting forms.", "total_charge": 0, "method": {"search": "A learned potential (OrbMol-v2), with a correction for the solvent that we fitted to DFT, searched at random for the complexes, intermediates and saddles, with protons passing directly or by way of the other molecules. It kept only paths on which the named etchant breaks the named bond, though a water may bind the centre too, and which leave the cluster's other bonds whole. So an attack by another of the molecules, on another bond or on a capping group may be faster. Most of that search ran on a quicker network that we taught to copy the potential, which then refined the lowest. All structures are closed shells, so no path by way of radicals, or of the solid's own electrons and holes, was searched.", "structures_and_vibrations": "B3LYP-D4 in PySCF, in a C-PCM continuum of water with SMD's radii (but at least 2 Å for metals), then converged the lowest candidates, followed each saddle downhill to both its ends by relaxations in short steps, and gave the vibrations, by differences of its forces. Its basis is def2-SVP on H to F, and def2-TZVP on heavier atoms without the main groups' f functions, with diffuse functions on N, chalcogens and halogens. Every structure, vibration and energy here is from DFT or beyond. ", "energies": "Final energies are single points by PySCF, in the def2-TZVPD basis with density fitting, in SMD's continuum of water at 25 °C, with SMD18's radii for Br and I and at least 2 Å for each metal. Elements past Kr have def2's scalar-relativistic core potentials, and there is no other relativity, no spin–orbit coupling and no counterpoise correction. The second continuum is C-PCM, with 1.2 times the van der Waals radii (1.32 Å for H, and at least 2.4 Å for metals) and no surface tensions. The values in a vacuum are on the same structures. There most ions with two or more negative charges don't bind their last electrons, which only the basis holds in. CCSD(T) is a composite estimate of its basis limit in a vacuum, with ωB97M-V's solvation energy added: Hartree–Fock in quadruple zeta, MP2's correlation extrapolated from triple and quadruple zeta (both by PySCF), and Psi4's DLPNO-CCSD(T) less its local MP2 in triple zeta, with its normal cut-offs, but for a tight one on pairs and looser ones on triples. The bases are jun-cc-pV(n+d)Z for H, B to F and Al to Cl, cc-pwCVnZ for the d block, and aug-cc-pwCVnZ less its highest diffuse shell for the heavier p block, with core potentials from Cu on. The d block's outer cores and the heavier p block's d shells are correlated, and other cores are frozen. On 14 small reactions of ours, the local approximation was 0.014 eV (0.6% of their mean size) from canonical CCSD(T) on average, and at most 0.04 eV (3%), and bound every complex a little too weakly.", "charges_and_bond_orders": "Charges, Wiberg's bond orders (both in intrinsic atomic orbitals) and frontier levels are ωB97M-V's in SMD. Atoms are numbered by their lines in that point's own structure, and angles are in degrees.", "free_energies": "A free energy adds to each method's energy the zero-point and thermal terms of a rigid rotor and harmonic oscillator, with Grimme's free-rotor entropy for soft modes, at 1 mol/L. Each state is the lowest arrangement that was found for it, with no symmetry number or entropy of conformers, so values are for one bond. Changes of conformer and of hydrogen bonds, the moves of protons away from an intermediate's centre or within the reactants' and products' complexes, and a metal's uptake of water are all taken to be fast.", "barriers_and_rates": "The barrier is the largest rise in free energy along the path, from the separate reactants, their complex, or any intermediate that is reached before that rise's top. B3LYP-D4, with estimated thermal terms, judges which minima off the path are so reached. But where such a minimum seemed deep enough to raise the barrier, and its way in lay within about 30 kJ/mol of that top, ωB97M-V at 25 °C settles it for all methods. Every method's barrier is along the path that is lowest by ωB97M-V, which needn't be its own lowest. Rates are Eyring's, with no tunnelling or recrossing. The continuum is that of pure water at 25 °C at every temperature, which is a rough stand-in for a hot or concentrated bath, and its own entropy is counted in the energy. Bringing molecules together costs a gas's entropy here, so a barrier from the separate reactants probably grows too fast with temperature, by roughly 15 kJ/mol in 100 K, and these rates give no reliable activation energy."}, "known_errors": "These calculations missed their check against measurements, in every method. On 31 measured rates of molecules in water, ωB97M-V's barriers are 13 kJ/mol (17%) off on average, which is over a hundredfold in rate. It orders 49 of 53 clearly different pairs of molecules' rates rightly, but its differences are about as far off as the measured ones are large. Against 19 etch rates of Si, Ge and their compounds, each taken as one site's barrier, it's 27 kJ/mol (30%) off, and orders only 16 of 21 clear pairs rightly, so it doesn't predict selectivities. Its 22 activation energies are 30 kJ/mol (51%) too low on average. No molecule tested an oxidation, fluoride's attack on Si, or any bond of Si or Ge but Si–O, and nothing tested HfO₂, ZrO₂, a low-k film or any III–V compound but AlN. For Si–O bonds, ωB97M-V's barriers are 13 kJ/mol (19%) too high on average for four methylsiloxanes with H₃O⁺ and OH⁻, but 30 (30%) too low against six etch rates of silica. In our own tests, three new searches in place of the one, with an earlier and less thorough way of following them up, moved 102 barriers by 4 kJ/mol (6%) on average, 13 of them by over 10, and by at most 26. Converging and vibrating the structures again in a triple-zeta basis on every atom moved 21 smaller cases' barriers by 1.2 kJ/mol (1.4%) on average, and by at most 4. The forces leave out the grid's response. Adding it, on a finer grid, moved 34 structures' free energies by 0.3 kJ/mol on average (0.4% of a typical barrier), and by at most 3.", "separate_reactants": {"about": "The zero of every level is the cluster alone at 1 mol/L, and the etchant together with its waters at 1 mol/L, each in the continuum.", "cluster": {"centre": "Si2", "centre's_charge": 1.6, "centre's_neighbours": [{"atoms": "Si2–O5", "group": "O(Si), which leaves", "length_ang": 1.676, "bond_order": 0.69, "charge": -1.01, "hydrogen_bonds_accepted": 0}, {"atoms": "Si2–C1", "group": "CH₃", "length_ang": 1.861, "bond_order": 0.84, "charge": -0.91, "angle_from_the_leaving_atom": 106}, {"atoms": "Si2–C3", "group": "CH₃", "length_ang": 1.864, "bond_order": 0.83, "charge": -0.92, "angle_from_the_leaving_atom": 108}, {"atoms": "Si2–C4", "group": "CH₃", "length_ang": 1.864, "bond_order": 0.83, "charge": -0.92, "angle_from_the_leaving_atom": 108}], "highest_filled_eV": -10.325, "lowest_empty_eV": 0.655, "imaginary_modes_counted_as_real_per_cm": ["32i"]}, "etchant_with_its_waters": {"molecules": "H₂O₂ + 3 H₂O", "highest_filled_eV": -10.452}}, "mechanism": "associative: the centre takes a new group, and the bond breaks afterwards", "lowest_path_found": [{"point": "the reactants' complex", "molecules": "Si₂C₃H₁₂O₄ + H₂O₂ + 3 H₂O", "free_energy_at_25_C_kJ_per_mol": {"ωB97M-V": 18.0, "PBE0-D3(BJ)": 13.9, "r²SCAN-D4": 10.2, "LC-ωPBE-D3(BJ)": 20.3, "ωB97M-V in C-PCM": 19.2}, "energy_without_thermal_terms_by_ωB97M-V_kJ_per_mol": -48.3, "centre": "Si2", "centre's_charge": 1.58, "centre's_neighbours": [{"atoms": "Si2–O5", "group": "O(Si), which leaves", "length_ang": 1.693, "bond_order": 0.67, "charge": -1.0, "hydrogen_bonds_accepted": 1}, {"atoms": "Si2–C1", "group": "CH₃", "length_ang": 1.86, "bond_order": 0.85, "charge": -0.91, "angle_from_the_leaving_atom": 106}, {"atoms": "Si2–C3", "group": "CH₃", "length_ang": 1.863, "bond_order": 0.83, "charge": -0.91, "angle_from_the_leaving_atom": 108}, {"atoms": "Si2–C4", "group": "CH₃", "length_ang": 1.861, "bond_order": 0.84, "charge": -0.91, "angle_from_the_leaving_atom": 108}]}, {"point": "saddle 1", "what": "Between the two ends of its descents, Si2–O11 forms, H28 moves from O11 to O12 and H30 moves from O12 to O13.", "unstable_mode_per_cm": "206i", "that_mode_mostly_changes": ["O12–H30", "O13–H30"], "free_energy_at_25_C_kJ_per_mol": {"ωB97M-V": 134.1, "PBE0-D3(BJ)": 134.6, "r²SCAN-D4": 120.7, "LC-ωPBE-D3(BJ)": 137.6, "ωB97M-V in C-PCM": 149.0}, "energy_without_thermal_terms_by_ωB97M-V_kJ_per_mol": 70.9, "note": "By ωB97M-V, with the thermal terms, it lies under a neighbouring minimum, and so is no barrier from that side.", "centre": "Si2", "centre's_charge": 1.5, "centre's_neighbours": [{"atoms": "Si2–O5", "group": "O(Si), which leaves", "length_ang": 1.871, "bond_order": 0.44, "charge": -1.02, "hydrogen_bonds_accepted": 1}, {"atoms": "Si2–C1", "group": "CH₃", "length_ang": 1.899, "bond_order": 0.81, "charge": -0.87, "angle_from_the_leaving_atom": 89}, {"atoms": "Si2–C3", "group": "CH₃", "length_ang": 1.883, "bond_order": 0.83, "charge": -0.88, "angle_from_the_leaving_atom": 96}, {"atoms": "Si2–C4", "group": "CH₃", "length_ang": 1.89, "bond_order": 0.83, "charge": -0.88, "angle_from_the_leaving_atom": 90}, {"atoms": "Si2–O11", "group": "O(O)", "length_ang": 1.981, "bond_order": 0.38, "charge": -0.53, "hydrogen_bonds_accepted": 1, "angle_from_the_leaving_atom": 169}], "other_changing_bonds": [{"atoms": "O11–H28", "length_ang": 1.542, "bond_order": 0.19}, {"atoms": "O12–H28", "length_ang": 1.031, "bond_order": 0.66}, {"atoms": "O12–H30", "length_ang": 1.323, "bond_order": 0.33}, {"atoms": "O13–H30", "length_ang": 1.124, "bond_order": 0.51}]}, {"point": "intermediate 1", "what": "an adduct", "molecules": "Si₂C₃H₁₃O₆⁻ + H₃O⁺ + 2 H₂O", "free_energy_at_25_C_kJ_per_mol": {"ωB97M-V": 136.7, "PBE0-D3(BJ)": 138.1, "r²SCAN-D4": 124.7, "LC-ωPBE-D3(BJ)": 140.8, "ωB97M-V in C-PCM": 152.8}, "energy_without_thermal_terms_by_ωB97M-V_kJ_per_mol": 69.2, "centre": "Si2", "centre's_charge": 1.5, "centre's_neighbours": [{"atoms": "Si2–O5", "group": "O(Si), which leaves", "length_ang": 1.889, "bond_order": 0.42, "charge": -1.02, "hydrogen_bonds_accepted": 1}, {"atoms": "Si2–C1", "group": "CH₃", "length_ang": 1.897, "bond_order": 0.82, "charge": -0.87, "angle_from_the_leaving_atom": 88}, {"atoms": "Si2–C3", "group": "CH₃", "length_ang": 1.893, "bond_order": 0.82, "charge": -0.87, "angle_from_the_leaving_atom": 89}, {"atoms": "Si2–C4", "group": "CH₃", "length_ang": 1.885, "bond_order": 0.83, "charge": -0.88, "angle_from_the_leaving_atom": 95}, {"atoms": "Si2–O11", "group": "O(O)", "length_ang": 1.955, "bond_order": 0.39, "charge": -0.54, "hydrogen_bonds_accepted": 1, "angle_from_the_leaving_atom": 170}]}, {"point": "saddle 2", "what": "Between the two ends of its descents, Si2–O5 breaks, H30 moves from O12 to O5 and H33 moves from O14 to O12.", "unstable_mode_per_cm": "529i", "that_mode_mostly_changes": ["O12–H33", "O14–H33"], "free_energy_at_25_C_kJ_per_mol": {"ωB97M-V": 135.2, "PBE0-D3(BJ)": 135.4, "r²SCAN-D4": 122.0, "LC-ωPBE-D3(BJ)": 138.5, "ωB97M-V in C-PCM": 153.7}, "energy_without_thermal_terms_by_ωB97M-V_kJ_per_mol": 73.3, "note": "By ωB97M-V, with the thermal terms, it lies under a neighbouring minimum, and so is no barrier from that side.", "centre": "Si2", "centre's_charge": 1.5, "centre's_neighbours": [{"atoms": "Si2–O5", "group": "O(Si), which leaves", "length_ang": 1.943, "bond_order": 0.38, "charge": -1.01, "hydrogen_bonds_accepted": 1}, {"atoms": "Si2–C1", "group": "CH₃", "length_ang": 1.883, "bond_order": 0.83, "charge": -0.88, "angle_from_the_leaving_atom": 94}, {"atoms": "Si2–C3", "group": "CH₃", "length_ang": 1.891, "bond_order": 0.83, "charge": -0.87, "angle_from_the_leaving_atom": 87}, {"atoms": "Si2–C4", "group": "CH₃", "length_ang": 1.898, "bond_order": 0.82, "charge": -0.87, "angle_from_the_leaving_atom": 87}, {"atoms": "Si2–O10", "group": "O(O)", "length_ang": 1.915, "bond_order": 0.43, "charge": -0.55, "hydrogen_bonds_accepted": 1, "angle_from_the_leaving_atom": 169}], "other_changing_bonds": [{"atoms": "O5–H30", "length_ang": 1.57, "bond_order": 0.16}, {"atoms": "O12–H30", "length_ang": 1.023, "bond_order": 0.67}, {"atoms": "O12–H33", "length_ang": 1.249, "bond_order": 0.39}, {"atoms": "O14–H33", "length_ang": 1.177, "bond_order": 0.45}]}, {"point": "the products' complex", "molecules": "SiC₃H₁₀O₂ + SiH₄O₄ + 3 H₂O", "free_energy_at_25_C_kJ_per_mol": {"ωB97M-V": 37.6, "PBE0-D3(BJ)": 34.4, "r²SCAN-D4": 27.9, "LC-ωPBE-D3(BJ)": 43.2, "ωB97M-V in C-PCM": 38.5}, "energy_without_thermal_terms_by_ωB97M-V_kJ_per_mol": -27.9, "centre": "Si2", "centre's_charge": 1.57, "centre's_neighbours": [{"atoms": "Si2–O5", "group": "OH(Si), which leaves", "length_ang": 4.059, "bond_order": 0, "charge": -0.94, "hydrogen_bonds_accepted": 0}, {"atoms": "Si2–C1", "group": "CH₃", "length_ang": 1.858, "bond_order": 0.85, "charge": -0.91}, {"atoms": "Si2–C3", "group": "CH₃", "length_ang": 1.859, "bond_order": 0.85, "charge": -0.9}, {"atoms": "Si2–C4", "group": "CH₃", "length_ang": 1.859, "bond_order": 0.84, "charge": -0.91}, {"atoms": "Si2–O11", "group": "O(O)", "length_ang": 1.724, "bond_order": 0.64, "charge": -0.52, "hydrogen_bonds_accepted": 1}]}], "barrier": {"at_25_C_kJ_per_mol": {"ωB97M-V": 136.7, "PBE0-D3(BJ)": 138.1, "r²SCAN-D4": 124.7, "LC-ωPBE-D3(BJ)": 140.8, "ωB97M-V in C-PCM": 153.7}, "range_over_the_methods_kJ_per_mol": 29.0, "that_range_as_percent_of_ωB97M-V's_barrier": 21, "by_ωB97M-V_it_runs": "from the separate reactants to intermediate 1", "its_parts_by_ωB97M-V_kJ_per_mol": {"energy_in_a_vacuum": 54.9, "the_continuum": 14.3, "zero_point_energy": 7.5, "thermal_enthalpy": -4.0, "minus_T_times_entropy": 64.0}, "the_same_rise_by_the_structures'_B3LYP-D4_kJ_per_mol": 145.1}, "rates": [{"celsius": 25, "barrier_by_ωB97M-V_kJ_per_mol": 136.7, "log10_of_the_rate_per_second_with_1_mol_per_L_of_etchant": {"ωB97M-V": -11.2, "PBE0-D3(BJ)": -11.4, "r²SCAN-D4": -9.1, "LC-ωPBE-D3(BJ)": -11.9, "ωB97M-V in C-PCM": -14.1}, "log10_of_the_dilute_rate_constant_from_the_separate_reactants_by_ωB97M-V_L_per_mol_s": -11.2}, {"celsius": 80, "barrier_by_ωB97M-V_kJ_per_mol": 148.6, "log10_of_the_rate_per_second_with_1_mol_per_L_of_etchant": {"ωB97M-V": -9.1, "PBE0-D3(BJ)": -9.3, "r²SCAN-D4": -7.3, "LC-ωPBE-D3(BJ)": -9.7, "ωB97M-V in C-PCM": -11.7}}], "net_reaction": {"about": "That bond's reaction with the neutral reagent, between separate molecules in the continuum with no explicit water, each at 1 mol/L but for water, which is pure. Against eight measured equilibria, ωB97M-V's net reactions are 28 kJ/mol (109%) too favourable for the four in which HF replaces a borate's OH, and 6 (47%) off on average for the rest.", "smiles": "C[Si](C)(C)O[Si](O)(O)O + OO >> C[Si](C)(C)OO + O[Si](O)(O)O", "free_energy_at_25_C_kJ_per_mol": {"ωB97M-V": 18.1, "PBE0-D3(BJ)": 19.9, "r²SCAN-D4": 15.0, "LC-ωPBE-D3(BJ)": 22.9, "CCSD(T)": 18.3, "ωB97M-V in C-PCM": 18.8}, "energy_without_thermal_terms_by_ωB97M-V_kJ_per_mol": 25.0}, "other_saddles_or_held_points": {"about": "These are the structures' own B3LYP-D4 energies, with no thermal terms, above the reactants' complex. None is on the paths above.", "list": [{"between": ["the reactants' complex", "the products' complex"], "is_a_saddle": true, "energy_kJ_per_mol": 158.0, "changing_bonds_ang": ["Si–O 1.84", "Si–O 2.17", "O–H 1.04", "O–H 1.49"]}]}, "starts_in_the_search": 9449, "series": ["Si–OSi(OH)₃, with OH or CH₃ on the centre, in which what changes is the number of CH₃ groups on the centre", "Si(CH₃)₃–OSi(OH)₃ with each etchant"], "structures_ang": {"the separate cluster": ["C 0.528 1.488 2.069", "Si 0.647 0.422 0.548", "C 1.447 1.340 -0.864", "C 1.530 -1.180 0.903", "O -0.928 0.057 0.106", "Si -1.859 -0.747 -0.932", "O -2.754 -1.910 -0.203", "O -0.844 -1.360 -2.069", "O -3.027 0.198 -1.583", "H 0.018 0.955 2.888", "H -0.031 2.415 1.860", "H 1.535 1.771 2.421", "H 0.890 2.262 -1.099", "H 1.481 0.718 -1.773", "H 2.481 1.623 -0.605", "H 1.024 -1.739 1.708", "H 1.561 -1.822 0.007", "H 2.569 -0.990 1.221", "H -2.290 -2.606 0.285", "H -1.220 -1.874 -2.798", "H -2.757 0.979 -2.088"], "the reactants' complex": ["C 2.901 -1.328 0.926", "Si 1.312 -1.921 0.162", "C 1.438 -2.017 -1.694", "C 0.765 -3.540 0.902", "O 0.141 -0.758 0.536", "Si -1.330 -0.319 -0.004", "O -2.150 0.533 1.115", "O -2.124 -1.718 -0.317", "O -1.091 0.597 -1.346", "O 0.912 2.458 -1.156", "O 0.549 3.180 0.037", "O -2.155 3.174 0.490", "O -3.012 2.331 -1.983", "O 1.196 1.456 1.957", "H 3.707 -2.053 0.723", "H 2.806 -1.225 2.019", "H 3.206 -0.354 0.512", "H 1.714 -1.039 -2.120", "H 2.208 -2.749 -1.990", "H 0.482 -2.331 -2.144", "H 0.632 -3.449 1.992", "H -0.189 -3.874 0.465", "H 1.521 -4.321 0.714", "H -2.192 1.517 1.004", "H -3.054 -1.678 -0.588", "H -2.420 3.890 1.088", "H 0.184 1.789 -1.251", "H 0.863 2.576 0.775", "H -1.849 1.165 -1.667", "H -1.188 3.297 0.319", "H -2.896 2.782 -1.115", "H -3.916 1.980 -1.971", "H 0.876 0.623 1.549", "H 2.151 1.327 2.065"], "saddle 1": ["C -0.917 0.071 1.425", "Si -0.615 -0.303 -0.412", "C -1.951 0.227 -1.629", "C 0.828 -1.265 -1.161", "O 0.378 1.278 -0.537", "Si 0.154 2.806 -0.938", "O -1.176 3.479 -0.224", "O 1.530 3.607 -0.518", "O -0.044 3.101 -2.548", "O -1.723 -2.923 -1.055", "O -1.518 -2.003 0.055", "O 0.289 -3.103 1.517", "O 2.090 -1.618 2.244", "O 2.453 0.655 1.091", "H -1.480 1.017 1.479", "H 0.029 0.236 1.960", "H -1.491 -0.691 1.971", "H -2.689 -0.564 -1.831", "H -1.503 0.522 -2.592", "H -2.495 1.103 -1.239", "H 1.624 -1.425 -0.418", "H 0.529 -2.249 -1.545", "H 1.272 -0.687 -1.986", "H -1.370 3.216 0.688", "H 1.570 4.558 -0.697", "H -0.139 -3.472 2.305", "H -2.676 -2.827 -1.222", "H -0.463 -2.689 0.944", "H -0.852 2.774 -2.970", "H 1.233 -2.256 1.893", "H 2.190 -0.720 1.746", "H 1.952 -1.410 3.184", "H 3.257 0.622 0.551", "H 1.727 0.932 0.468"], "intermediate 1": ["C 0.564 -1.621 -0.918", "Si -0.702 -0.373 -0.252", "C -0.708 0.459 1.448", "C -2.145 0.040 -1.391", "O 0.409 1.015 -0.889", "Si 0.251 2.405 -1.656", "O -0.875 3.404 -0.972", "O 1.739 3.113 -1.663", "O -0.189 2.300 -3.240", "O -2.782 -1.720 1.210", "O -1.550 -1.977 0.477", "O 0.251 -2.642 2.241", "O 2.314 -1.259 2.247", "O 2.619 0.640 0.596", "H 1.536 -1.518 -0.414", "H 0.729 -1.394 -1.983", "H 0.249 -2.671 -0.838", "H -1.109 1.480 1.339", "H 0.315 0.568 1.835", "H -1.307 -0.063 2.206", "H -1.834 -0.081 -2.443", "H -3.022 -0.603 -1.226", "H -2.470 1.086 -1.265", "H -0.932 3.406 -0.005", "H 1.821 3.984 -2.078", "H 0.507 -3.559 2.058", "H -3.458 -2.022 0.581", "H -0.480 -2.417 1.568", "H -1.068 1.944 -3.440", "H 2.361 -0.851 3.130", "H 1.398 -1.824 2.193", "H 2.393 -0.491 1.540", "H 1.827 0.812 0.009", "H 3.348 0.430 -0.007"], "saddle 2": ["C 0.523 2.149 -1.434", "Si 0.155 0.914 -0.061", "C -1.678 0.631 0.311", "C 1.633 0.045 0.753", "O 0.051 -0.601 -1.272", "Si 0.603 -0.995 -2.722", "O 0.436 -2.610 -3.006", "O -0.176 -0.250 -3.969", "O 2.205 -0.668 -2.933", "O 0.349 2.162 1.380", "O -0.524 3.324 1.297", "O -0.578 -2.577 0.283", "O -0.426 0.513 3.366", "O -0.593 -1.981 2.632", "H 1.438 1.864 -1.978", "H -0.302 2.176 -2.165", "H 0.664 3.170 -1.053", "H -2.230 0.514 -0.634", "H -1.823 -0.296 0.884", "H -2.145 1.447 0.881", "H 1.378 -0.974 1.076", "H 2.425 -0.053 -0.008", "H 2.060 0.580 1.613", "H -0.430 -3.012 -2.843", "H -0.289 0.711 -3.924", "H 2.793 -0.835 -2.181", "H -0.120 1.172 2.680", "H -1.263 3.090 1.885", "H -1.468 -2.872 0.027", "H -0.340 -1.805 -0.345", "H -0.518 -0.988 2.859", "H 0.215 0.580 4.090", "H -0.602 -2.229 1.482", "H -1.423 -2.297 3.026"], "the products' complex": ["C 2.426 -1.744 -2.428", "Si 0.911 -0.770 -1.971", "C 0.770 0.843 -2.885", "C -0.633 -1.800 -2.069", "O -2.167 0.975 0.018", "Si -1.445 2.240 0.768", "O 0.180 2.130 0.625", "O -1.880 2.372 2.339", "O -1.998 3.633 0.108", "O 1.131 -1.275 0.608", "O 1.097 -0.196 -0.356", "O -1.415 -1.291 1.370", "O -0.935 0.150 3.624", "O 1.712 0.066 3.022", "H 2.351 -2.087 -3.473", "H 3.337 -1.130 -2.333", "H 2.537 -2.634 -1.787", "H 1.659 1.473 -2.728", "H -0.120 1.405 -2.560", "H 0.676 0.648 -3.967", "H -1.520 -1.215 -1.778", "H -0.568 -2.686 -1.418", "H -0.777 -2.151 -3.104", "H 0.546 1.282 0.270", "H -1.579 1.631 2.921", "H -1.775 3.821 -0.815", "H 0.166 -1.358 0.871", "H 0.053 0.145 3.520", "H -1.985 0.084 0.399", "H -1.925 -2.115 1.411", "H -1.370 -0.933 2.291", "H -1.117 -0.080 4.547", "H 2.025 0.958 2.805", "H 1.632 -0.390 2.154"]}, "run_times": ["search by a learned potential (OrbMol-v2) plus a model of solvation (34 atoms): 840 s on 32 vCPUs (AMD EPYC).", "convergence of saddles, with the descents to their ends, by B3LYP-D4 in C-PCM water, in PySCF, 3 runs (34 atoms): 1,198 to 5,975 s each on 16 vCPUs (AMD EPYC).", "relaxation of the lowest candidates by B3LYP-D4 in C-PCM water, in PySCF, 3 runs (34 atoms): 633 to 798 s each on 16 vCPUs (AMD EPYC, Intel Xeon).", "vibrations by B3LYP-D4 in C-PCM water, in PySCF, 6 runs (34 atoms): 750 to 1,280 s each on 32 vCPUs (AMD EPYC, Intel Xeon).", "def2-TZVPD single points in PySCF, in four functionals in SMD water, and in ωB97M-V also in C-PCM and a vacuum, 8 runs (34 atoms): 825 to 1,045 s each on 8 vCPUs (AMD EPYC, Intel Xeon).", "search by a learned potential (OrbMol-v2) plus a model of solvation, 3 runs (13 to 21 atoms): 32 to 305 s each on 16 vCPUs (AMD EPYC).", "relaxation of the lowest candidates by B3LYP-D4 in C-PCM water, in PySCF (21 atoms): 327 s on 8 vCPUs (AMD EPYC).", "vibrations by B3LYP-D4 in C-PCM water, in PySCF (21 atoms): 338 s on 16 vCPUs (AMD EPYC).", "relaxation of the lowest candidates by B3LYP-D4 in C-PCM water, in PySCF, 4 runs (4 to 16 atoms): 19 to 130 s each on 4 vCPUs (AMD EPYC).", "vibrations by B3LYP-D4 in C-PCM water, in PySCF, 4 runs (4 to 16 atoms): 13 to 403 s each on 4 vCPUs (AMD EPYC, Intel Xeon).", "search by a learned potential (OrbMol-v2) plus a model of solvation, 2 runs (4 to 9 atoms): 60 to 208 s each on 4 vCPUs (AMD EPYC).", "def2-TZVPD single points in PySCF, in four functionals in SMD water, and in ωB97M-V also in C-PCM and a vacuum, 5 runs (4 to 21 atoms): 22 to 441 s each on 4 vCPUs (AMD EPYC, Intel Xeon)."]}